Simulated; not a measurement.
{"material": "amorphous Si₇₇N₂₃ at 2.655 g/cm³", "family": "covalent amorphous films", "design": {"base": "Si", "second": "N", "second_percent": 23, "third": null, "third_percent": 0, "fourth": null, "fourth_percent": 0, "packing": 105}, "nominal_atomic_percent": {"N": 23.0, "Si": 77.0}, "method": "One cell of this glass, which learned potentials quenched from the melt and DFT then relaxed. One cell's values scatter about the glass's. Springs hindered gas molecules from forming while it was hot, and where there is Si they also hinder any O from bonding to C or H. The density is an input. So fast a quench leaves far more dangling bonds than a real film has, and the composition may really crystallise or unmix. VASP then calculated the cells in r²SCAN+rVV10 at one k-point, without spin. A cell counts as relaxed if no force is over 0.15 eV/Å. A learned potential proposes how the ions follow a strain or a field, and directions in which it slides are pinned. That can leave one cell's modulus a fifth too high. The moduli are Voigt's averages, an upper bound. Neighbours are counted within 0.4 Å of the sum of their covalent radii but not across four-membered rings, and their means are over the atoms other than hydrogen. The mean bond length averages each kind of bond's median, and leaves out bonds to hydrogen. The formation energy is from the elements' crystals and molecules, whose runs had their own cutoff and k-meshes, with no correction. The electrons' responses are plain r²SCAN's. The spectrum is of independent electrons on a finer mesh, with the empty bands raised by HSE06's shift. The index is at 633 nm, from ε∞ in a finite field, with that spectrum's dispersion. A defect's absorption can pull a cell's index below √ε∞.", "check_against_measurements": {"summary": "Against measurements on deposited films, at their measured densities, this method's mean error, and its root-mean-square error in a change, were: Young's modulus 15% high and 31% (9 cases, and 4 with no value); index 31% high and 76% (10 cases, and 7 with no value); dielectric constant κ 4% low and 23% (13 cases, and 1 with no value). Over amorphous materials of all sorts, they were 1% high and 2% for 50 bond lengths, and 1% high and 13% for 53 coordination numbers. The index did no better than predicting no change. No formation energy or thermal conductivity was compared.", "properties": {"Young's modulus": {"bar": "missed, with an error in a change of 31%, against a bar of 22% and 143% for predicting no change", "least_change_taken_as_resolved": "37%"}, "dielectric constant κ": {"bar": "missed, with an error in a change of 23%, against a bar of 15% and 40% for predicting no change", "least_change_taken_as_resolved": "27%"}, "mean bond length": {"bar": "missed, with an error in a change of 2.7% among films, against a bar of 2% and 22% for predicting no change", "least_change_taken_as_resolved": "4%"}, "mean coordination number": {"bar": "missed, with an error in a change of 13% (15% among films), against a bar of 10% and 69% for predicting no change", "least_change_taken_as_resolved": "17%"}}, "failed": {"refractive index": "an error in a change of 76%, against a bar of 3.5% and 18% for predicting no change"}}, "atoms_in_the_cell": {"N": 22, "Si": 75}, "density_g_per_cm3": 2.655, "youngs_modulus_gpa": 137.288, "mean_coordination": 3.876, "mean_bond_length_angstrom": 2.153, "formation_energy_ev_per_atom": -0.167, "pressure_gpa": 1.224, "bulk_modulus_gpa": 99.282, "shear_modulus_gpa": 54.07, "hse06_gap_between_levels_at_gamma_ev": 0.628, "failures": ["It gave no response to a field. Its ε∞ was very uneven or far too large, as a level in the gap can make it, and is left out."], "structure_from_the_learned_potential": {"cubic_cell_side_angstrom": 11.473, "positions_angstrom": {"N": [[5.522, 3.378, 11.307], [1.781, 5.23, 1.209], [5.088, 0.745, 0.852], [1.173, 0.333, 2.741], [3.882, 5.736, 10.864], [4.885, 8.1, 1.428], [5.286, 10.272, 3.101], [2.258, 7.915, 0.396], [4.307, 1.631, 9.674], [6.499, 5.836, 0.67], [3.15, 10.314, 1.477], [7.576, 10.926, 0.063], [10.192, 10.33, 10.563], [4.274, 4.529, 1.928], [7.478, 7.625, 2.328], [0.003, 2.645, 0.205], [3.802, 1.125, 3.264], [1.392, 2.034, 9.358], [2.83, 2.57, 0.425], [1.221, 0.187, 11.376], [1.199, 5.98, 10.088], [1.894, 3.17, 3.066]], "Si": [[7.059, 9.345, 10.776], [7.669, 6.515, 5.538], [8.54, 4.031, 3.515], [11.221, 2.284, 6.658], [9.53, 10.388, 2.438], [0.898, 4.356, 3.916], [3.764, 2.671, 6.305], [0.525, 3.383, 8.621], [3.596, 9.219, 6.402], [4.779, 9.576, 9.988], [7.296, 8.176, 7.085], [6.479, 6.988, 3.645], [4.32, 11.366, 2.161], [5.921, 9.934, 6.414], [10.053, 5.439, 0.615], [0.757, 8.607, 1.081], [9.315, 11.153, 0.32], [8.956, 9.727, 9.46], [6.483, 7.591, 0.902], [1.772, 5.374, 8.524], [7.893, 4.836, 1.244], [0.372, 10.711, 10.177], [0.799, 6.687, 6.792], [10.186, 7.737, 0.205], [10.66, 10.281, 5.433], [4.84, 8.575, 3.126], [8.405, 0.41, 8.663], [8.277, 3.828, 8.009], [9.521, 8.421, 7.701], [10.008, 1.868, 0.723], [4.933, 1.53, 4.575], [2.299, 6.235, 11.398], [9.585, 0.612, 6.626], [7.2, 2.883, 0.144], [7.748, 2.111, 6.31], [2.161, 1.522, 3.536], [0.718, 7.857, 3.275], [1.423, 1.883, 11.093], [2.156, 6.068, 5.047], [0.795, 0.658, 8.421], [6.825, 0.73, 0.992], [8.688, 2.476, 9.901], [6.08, 4.721, 8.523], [6.165, 11.03, 4.414], [3.99, 4.821, 5.411], [2.682, 3.827, 1.673], [5.05, 4.933, 0.416], [0.39, 5.703, 2.166], [6.356, 0.564, 7.559], [10.372, 4.021, 5.082], [9.122, 8.128, 2.348], [9.532, 6.066, 8.384], [1.306, 8.862, 9.125], [3.667, 8.934, 0.524], [7.373, 6.895, 9.11], [10.187, 8.06, 4.45], [4.412, 2.051, 11.339], [0.274, 8.998, 7.061], [11.107, 0.186, 3.537], [11.333, 7.06, 9.685], [5.04, 2.542, 8.337], [2.843, 8.188, 4.329], [9.553, 1.978, 3.022], [10.061, 6.151, 6.005], [6.123, 4.97, 6.236], [1.828, 1.498, 5.833], [1.501, 10.801, 1.367], [4.342, 0.112, 8.839], [7.87, 0.378, 3.084], [10.644, 3.74, 10.539], [4.04, 5.846, 9.087], [6.583, 3.294, 4.55], [3.574, 8.166, 8.536], [2.627, 11.22, 7.214], [5.107, 4.934, 3.393]]}}, "structure_relaxed_by_dft": {"cubic_cell_side_angstrom": 11.473, "positions_angstrom": {"N": [[5.519, 3.366, 11.312], [1.772, 5.223, 1.239], [5.085, 0.732, 0.832], [1.177, 0.32, 2.748], [3.847, 5.701, 10.864], [4.898, 8.096, 1.385], [5.28, 10.23, 3.086], [2.256, 7.914, 0.371], [4.308, 1.64, 9.663], [6.487, 5.836, 0.642], [3.152, 10.31, 1.439], [7.604, 10.955, 0.007], [10.217, 10.356, 10.541], [4.27, 4.526, 1.92], [7.481, 7.592, 2.3], [0.022, 2.666, 0.24], [3.819, 1.093, 3.265], [1.368, 2.045, 9.391], [2.834, 2.559, 0.446], [1.202, 0.191, 11.383], [1.138, 5.946, 10.139], [1.901, 3.157, 3.095]], "Si": [[7.091, 9.304, 10.739], [7.674, 6.5, 5.51], [8.483, 4.13, 3.497], [11.274, 2.274, 6.651], [9.535, 10.408, 2.412], [0.869, 4.33, 3.949], [3.795, 2.629, 6.29], [0.516, 3.367, 8.616], [3.625, 9.18, 6.382], [4.815, 9.576, 9.967], [7.323, 8.18, 7.055], [6.48, 6.99, 3.635], [4.33, 11.34, 2.144], [5.95, 9.933, 6.395], [10.045, 5.452, 0.67], [0.769, 8.61, 1.094], [9.332, 11.178, 0.294], [8.992, 9.734, 9.428], [6.503, 7.601, 0.848], [1.714, 5.378, 8.55], [7.873, 4.862, 1.259], [0.413, 10.686, 10.164], [0.76, 6.715, 6.831], [10.201, 7.758, 0.256], [10.658, 10.315, 5.422], [4.826, 8.535, 3.096], [8.427, 0.41, 8.671], [8.286, 3.896, 8.119], [9.578, 8.475, 7.632], [10.002, 1.907, 0.691], [4.972, 1.508, 4.56], [2.28, 6.222, 11.42], [9.657, 0.626, 6.692], [7.189, 2.895, 0.154], [7.811, 2.158, 6.355], [2.18, 1.508, 3.552], [0.735, 7.853, 3.256], [1.428, 1.882, 11.117], [2.119, 5.997, 5.127], [0.832, 0.657, 8.422], [6.821, 0.718, 0.97], [8.731, 2.45, 9.943], [6.086, 4.825, 8.482], [6.187, 10.994, 4.381], [3.965, 4.773, 5.408], [2.675, 3.819, 1.69], [5.037, 4.927, 0.398], [0.372, 5.665, 2.209], [6.392, 0.549, 7.529], [10.308, 3.994, 5.083], [9.098, 8.151, 2.369], [9.404, 6.178, 8.474], [1.307, 8.803, 9.142], [3.675, 8.93, 0.486], [7.19, 6.99, 9.117], [10.224, 8.057, 4.448], [4.406, 2.042, 11.333], [0.361, 9.055, 7.032], [11.088, 0.217, 3.522], [11.282, 7.043, 9.727], [5.072, 2.543, 8.331], [2.85, 8.102, 4.324], [9.482, 2.036, 3.027], [10.047, 6.155, 6.002], [6.088, 5.012, 6.215], [1.855, 1.455, 5.848], [1.503, 10.801, 1.361], [4.339, 0.114, 8.82], [7.866, 0.38, 3.063], [10.694, 3.805, 10.587], [3.974, 5.794, 9.085], [6.581, 3.309, 4.577], [3.596, 8.142, 8.529], [2.634, 11.161, 7.183], [5.082, 4.939, 3.392]]}}, "run_times": ["melt and quenches on learned NEPs in LAMMPS, and an anneal on PET-MAD-S 1.6, 6 runs (97 to 103 atoms): 2,986 to 4,535 s each on 4 vCPUs (AMD EPYC, Intel Xeon).", "r²SCAN+rVV10 relaxation in VASP, 6 runs (97 to 103 atoms): 288 to 1,839 s each on 16 vCPUs (AMD EPYC, Intel Xeon).", "r²SCAN response to a field in VASP, 4 runs (97 to 103 atoms): 985 to 4,440 s each on 16 vCPUs (AMD EPYC, Intel Xeon).", "r²SCAN+rVV10 force constants in VASP, 4 runs (97 to 103 atoms): 396 to 1,180 s each on 16 vCPUs (AMD EPYC).", "r²SCAN+rVV10 elastic constants in VASP, 6 runs (97 to 103 atoms): 959 to 1,840 s each on 16 vCPUs (AMD EPYC, Intel Xeon).", "HSE06 levels in VASP, 4 runs (97 to 103 atoms): 125 to 160 s each on 16 vCPUs (AMD EPYC, Intel Xeon).", "r²SCAN optical spectrum in VASP, 4 runs (97 to 103 atoms): 392 to 546 s each on 16 vCPUs (AMD EPYC, Intel Xeon)."]}